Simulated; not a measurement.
{"material": "amorphous Al₀.₉Ge₀.₁O₁.₅₅ on Ge", "family": "amorphous insulators on silicon, germanium and other cubic channels", "design": {"channel": "Ge", "host": "Al", "guest": "Ge", "share": 0.1, "nitrogen": 0}, "what": "one cell of amorphous Al₀.₉Ge₀.₁O₁.₅₅", "formula": "Al44Ge5O76", "method": "Quenched from the melt with the learned potential PET-MAD, which also gave the vibrations, and relaxed with its cell in r²SCAN (our DFT code). The gap with vibrations is from one snapshot, so its difference from the gap at rest is noisy. A gap is at Γ. It passes over one filled level for every 20 anions, and up to as many empty ones that are spread over fewer than ten atoms. Our DFT code is version 0.2.0, and VASP is version 6.6.1, in our patched build r10. PET-MAD gives forces in two ways, as the gradient of its energy and by a quicker direct prediction, which needn't agree with it. This cell was quenched with the gradient, and the glasses in the method's own check against measurements with the direct forces. The optical permittivity is from r²SCAN in VASP.", "check_against_measurements": {"summary": "This method failed its check, against internal photoemission from one group on 12 channels and photoemission from seven groups on silicon. Between channels, a change in the insulator's conduction edge over the channel's valence edge was 0.68 eV off (root mean square), where 0.5 was allowed and predicting no change gives 0.70. A change of insulator was 0.69 eV off for electrons, against 0.64, and 0.87 for holes, against 0.92. Without silica, both were about twice as far off as predicting no change. Against internal photoemission, the conduction edges of insulators other than silica lay 0.5 eV too low on silicon, on average, and 0.5 eV too high on germanium. Barriers for holes were 0.7 eV too high on average, and Al₂O₃'s and HfO₂'s on silicon 0.9 to 2.3 eV too high. Nine of the alloy channels weren't compared, SiGe among them. The channel's gap, which the barrier for electrons subtracts, is unchecked, as are the density, the permittivity and the bonds.", "properties": {}}, "caveats": ["By our own rule, a cell is partly crystallised if its cations' strongest Bragg peak is over half a perfect crystal's. Glassy ones have 0.15 to 0.4 of it, and some lie between.", "The hybrid's gaps of these glasses can miss those of real films by about 2 eV either way. Silica's is 9.9 eV against a measured 8.9 (Afanas'ev and Stesmans, 2000)."], "quench_ps": 14.4, "partly_crystallised": false, "density_g_cm3": 3.262, "optical_permittivity_zz": 2.804, "gap_ev": {"r2scan": 4.189, "hse06": 5.33, "dielectric_dependent_pbe0": 7.19, "dielectric_dependent_pbe0_with_vibrations": 6.822}, "cations": {"Al": {"anions_around": 4.545, "median_bond_angstrom": 1.807}, "Ge": {"anions_around": 4.2, "median_bond_angstrom": 1.775}}, "largest_force_left_ev_angstrom": 0.036, "structure_from_learned_potential": {"lattice_angstrom": [[11.204, 0.0, 0.0], [0.0, 11.204, 0.0], [0.0, 0.0, 11.204]], "sites_fractional": [["O", 0.7402, 0.6751, 0.3695], ["O", 0.924, 0.5296, 0.6295], ["O", 0.2771, 0.2698, 0.4263], ["O", 0.4789, 0.9773, 0.7306], ["Al", 0.6954, 0.6113, 0.2235], ["O", 0.2172, 0.5538, 0.0045], ["Al", 0.4452, 0.4274, 0.9267], ["O", 0.6705, 0.9822, 0.2669], ["Al", 0.5526, 0.222, 0.9698], ["O", 0.22, 0.9512, 0.7112], ["O", 0.4346, 0.4719, 0.0845], ["O", 0.4433, 0.7106, 0.0145], ["Al", 0.159, 0.953, 0.9659], ["O", 0.88, 0.3057, 0.2533], ["Al", 0.8096, 0.1052, 0.9333], ["O", 0.4433, 0.9407, 0.1908], ["Al", 0.6687, 0.4196, 0.7609], ["Al", 0.5938, 0.7382, 0.9733], ["Al", 0.6483, 0.7476, 0.4861], ["Al", 0.4509, 0.1131, 0.2309], ["Al", 0.4099, 0.7744, 0.4785], ["Ge", 0.8267, 0.5444, 0.9977], ["Al", 0.6064, 0.9825, 0.8208], ["Al", 0.2738, 0.4892, 0.1389], ["O", 0.8822, 0.8606, 0.2259], ["Al", 0.7708, 0.372, 0.3431], ["Al", 0.2291, 0.986, 0.5546], ["O", 0.293, 0.1271, 0.2121], ["Al", 0.4393, 0.4345, 0.6054], ["O", 0.1631, 0.1191, 0.9299], ["O", 0.3731, 0.9234, 0.5119], ["Al", 0.4509, 0.9668, 0.0357], ["O", 0.154, 0.5348, 0.5166], ["O", 0.231, 0.3327, 0.121], ["O", 0.3866, 0.2792, 0.9383], ["O", 0.6199, 0.0775, 0.5873], ["Al", 0.9098, 0.9984, 0.1291], ["Al", 0.2186, 0.5023, 0.6622], ["O", 0.7598, 0.8907, 0.484], ["O", 0.8688, 0.7327, 0.8012], ["O", 0.2061, 0.8936, 0.2685], ["O", 0.093, 0.2299, 0.6891], ["Al", 0.8504, 0.6177, 0.4905], ["Al", 0.0899, 0.8624, 0.6927], ["O", 0.4685, 0.1161, 0.4], ["O", 0.9619, 0.2783, 0.4896], ["O", 0.9736, 0.6889, 0.4169], ["O", 0.2144, 0.7955, 0.0217], ["O", 0.4646, 0.2884, 0.2612], ["O", 0.6038, 0.7474, 0.1583], ["O", 0.7476, 0.6832, 0.5947], ["Al", 0.1619, 0.0396, 0.2282], ["Al", 0.4668, 0.6438, 0.1538], ["O", 0.7502, 0.3303, 0.6524], ["O", 0.0681, 0.7097, 0.6639], ["O", 0.9058, 0.0608, 0.3065], ["O", 0.281, 0.6928, 0.4295], ["O", 0.6806, 0.6047, 0.0162], ["O", 0.1191, 0.5241, 0.7765], ["Ge", 0.8012, 0.9704, 0.6146], ["O", 0.7697, 0.5255, 0.816], ["Al", 0.5513, 0.4015, 0.1867], ["Al", 0.9799, 0.6127, 0.7569], ["Ge", 0.2031, 0.7669, 0.1775], ["O", 0.8536, 0.9537, 0.9726], ["Al", 0.1112, 0.7058, 0.5046], ["O", 0.8497, 0.3929, 0.0127], ["O", 0.7406, 0.9311, 0.7554], ["Al", 0.2403, 0.2483, 0.9887], ["O", 0.8221, 0.4698, 0.4474], ["O", 0.8475, 0.6183, 0.1596], ["O", 0.6984, 0.2584, 0.4103], ["O", 0.0795, 0.6813, 0.2017], ["O", 0.5784, 0.3567, 0.8722], ["O", 0.3948, 0.5516, 0.8535], ["O", 0.6549, 0.1214, 0.8867], ["Ge", 0.2803, 0.5318, 0.4163], ["O", 0.5161, 0.7304, 0.5864], ["Al", 0.9578, 0.2042, 0.3394], ["Al", 0.902, 0.8835, 0.8375], ["Al", 0.665, 0.2289, 0.5558], ["Al", 0.3491, 0.9132, 0.7897], ["O", 0.1256, 0.1004, 0.5165], ["O", 0.5152, 0.2951, 0.5609], ["O", 0.2295, 0.455, 0.2896], ["Al", 0.5689, 0.8716, 0.2498], ["Al", 0.8017, 0.9489, 0.3358], ["O", 0.3276, 0.9652, 0.9381], ["Al", 0.8773, 0.3915, 0.5714], ["O", 0.3492, 0.7573, 0.797], ["O", 0.5727, 0.9003, 0.9542], ["Al", 0.4395, 0.2815, 0.418], ["O", 0.3339, 0.1174, 0.6038], ["O", 0.0987, 0.182, 0.2798], ["O", 0.4913, 0.1142, 0.0699], ["Al", 0.2273, 0.2317, 0.5778], ["Al", 0.7902, 0.2978, 0.119], ["O", 0.5327, 0.7979, 0.3823], ["Al", 0.7342, 0.6663, 0.7507], ["O", 0.9453, 0.9338, 0.6786], ["O", 0.3523, 0.5763, 0.6334], ["Al", 0.9961, 0.1543, 0.5882], ["O", 0.915, 0.1581, 0.8356], ["O", 0.6302, 0.2946, 0.0885], ["Ge", 0.4676, 0.0514, 0.5527], ["O", 0.0614, 0.8826, 0.8584], ["Al", 0.3119, 0.6757, 0.9322], ["O", 0.1176, 0.3321, 0.9196], ["O", 0.5983, 0.7112, 0.8134], ["O", 0.9699, 0.5748, 0.9274], ["Al", 0.1008, 0.4855, 0.9262], ["O", 0.5595, 0.5042, 0.6834], ["O", 0.8366, 0.1456, 0.0826], ["Al", 0.9381, 0.7132, 0.2524], ["Al", 0.2312, 0.2728, 0.2711], ["O", 0.3156, 0.6506, 0.1985], ["O", 0.4153, 0.4568, 0.446], ["O", 0.2922, 0.3626, 0.648], ["Al", 0.0601, 0.2058, 0.8425], ["O", 0.0708, 0.9949, 0.1026], ["O", 0.5413, 0.5552, 0.2554], ["O", 0.7079, 0.441, 0.2214], ["O", 0.1353, 0.8613, 0.5272], ["O", 0.8432, 0.1136, 0.5767], ["Al", 0.4654, 0.6475, 0.7277]]}, "structure_after_r2scan": {"lattice_angstrom": [[11.191, 0.049, 0.042], [0.049, 11.202, -0.287], [0.042, -0.287, 11.242]], "sites_fractional": [["O", 0.7414, 0.6705, 0.3719], ["O", 0.925, 0.5289, 0.6322], ["O", 0.2762, 0.2735, 0.424], ["O", 0.4804, 0.976, 0.7453], ["Al", 0.6927, 0.6113, 0.2252], ["O", 0.2181, 0.5521, 0.0043], ["Al", 0.4407, 0.4253, 0.923], ["O", 0.6758, 0.9829, 0.2722], ["Al", 0.5492, 0.2204, 0.9658], ["O", 0.2249, 0.9517, 0.7115], ["O", 0.4322, 0.473, 0.082], ["O", 0.443, 0.7123, 0.0161], ["Al", 0.1581, 0.954, 0.9689], ["O", 0.876, 0.3111, 0.255], ["Al", 0.81, 0.1034, 0.9373], ["O", 0.4483, 0.9469, 0.1913], ["Al", 0.665, 0.4176, 0.7619], ["Al", 0.5944, 0.7361, 0.9756], ["Al", 0.6528, 0.7515, 0.4889], ["Al", 0.4478, 0.1177, 0.2237], ["Al", 0.4169, 0.7761, 0.4789], ["Ge", 0.8241, 0.5413, 0.9943], ["Al", 0.6085, 0.9756, 0.8271], ["Al", 0.2721, 0.4921, 0.1381], ["O", 0.8855, 0.8582, 0.2291], ["Al", 0.7614, 0.3718, 0.3462], ["Al", 0.2297, 0.9845, 0.5559], ["O", 0.2903, 0.1303, 0.2078], ["Al", 0.4394, 0.4339, 0.6079], ["O", 0.1599, 0.1176, 0.9281], ["O", 0.3748, 0.9262, 0.5067], ["Al", 0.452, 0.9645, 0.0364], ["O", 0.159, 0.5364, 0.5141], ["O", 0.2271, 0.335, 0.1188], ["O", 0.384, 0.2774, 0.9351], ["O", 0.6126, 0.0775, 0.5801], ["Al", 0.9072, 0.0006, 0.1322], ["Al", 0.2188, 0.5078, 0.6604], ["O", 0.7663, 0.8887, 0.4843], ["O", 0.8705, 0.7295, 0.8048], ["O", 0.2041, 0.8999, 0.2665], ["O", 0.0908, 0.2277, 0.6872], ["Al", 0.8504, 0.6158, 0.4908], ["Al", 0.0964, 0.8605, 0.6954], ["O", 0.4653, 0.1202, 0.39], ["O", 0.9582, 0.2774, 0.4895], ["O", 0.9738, 0.6827, 0.4181], ["O", 0.2102, 0.7928, 0.0212], ["O", 0.4628, 0.291, 0.2579], ["O", 0.6022, 0.7471, 0.1627], ["O", 0.7505, 0.6874, 0.5971], ["Al", 0.1598, 0.0452, 0.2289], ["Al", 0.4651, 0.6464, 0.1526], ["O", 0.7472, 0.3259, 0.6514], ["O", 0.0738, 0.7067, 0.6651], ["O", 0.9067, 0.0644, 0.3028], ["O", 0.2901, 0.6921, 0.4314], ["O", 0.6778, 0.6029, 0.016], ["O", 0.1229, 0.5281, 0.779], ["Ge", 0.8109, 0.9647, 0.6187], ["O", 0.7676, 0.5228, 0.8165], ["Al", 0.546, 0.4041, 0.1841], ["Al", 0.9845, 0.614, 0.7587], ["Ge", 0.199, 0.7688, 0.1758], ["O", 0.8538, 0.9523, 0.9751], ["Al", 0.1109, 0.7023, 0.505], ["O", 0.8461, 0.3907, 0.0118], ["O", 0.7429, 0.9293, 0.7543], ["Al", 0.2372, 0.2482, 0.9846], ["O", 0.8127, 0.4674, 0.4557], ["O", 0.8448, 0.6145, 0.1595], ["O", 0.6951, 0.2554, 0.4092], ["O", 0.0793, 0.6803, 0.2032], ["O", 0.5745, 0.3526, 0.8671], ["O", 0.3959, 0.5499, 0.8519], ["O", 0.657, 0.1174, 0.8903], ["Ge", 0.2903, 0.5328, 0.4199], ["O", 0.5186, 0.7295, 0.5859], ["Al", 0.9544, 0.2105, 0.3352], ["Al", 0.9054, 0.881, 0.8393], ["Al", 0.6599, 0.2262, 0.5526], ["Al", 0.3506, 0.9137, 0.7939], ["O", 0.1291, 0.0973, 0.509], ["O", 0.5106, 0.2923, 0.5596], ["O", 0.2404, 0.4576, 0.2899], ["Al", 0.5704, 0.8768, 0.2541], ["Al", 0.8063, 0.9514, 0.3397], ["O", 0.3242, 0.9619, 0.9457], ["Al", 0.872, 0.3913, 0.5745], ["O", 0.3506, 0.757, 0.8001], ["O", 0.5787, 0.8973, 0.9606], ["Al", 0.4389, 0.2858, 0.4142], ["O", 0.333, 0.1199, 0.6025], ["O", 0.097, 0.1911, 0.2792], ["O", 0.4885, 0.1152, 0.0653], ["Al", 0.2275, 0.2334, 0.5734], ["Al", 0.7862, 0.3029, 0.1197], ["O", 0.5402, 0.8062, 0.3868], ["Al", 0.7371, 0.6623, 0.7505], ["O", 0.9489, 0.9244, 0.6831], ["O", 0.3541, 0.5771, 0.6333], ["Al", 0.9983, 0.1552, 0.5796], ["O", 0.9151, 0.1496, 0.8383], ["O", 0.6265, 0.2981, 0.083], ["Ge", 0.4643, 0.0594, 0.5358], ["O", 0.065, 0.8804, 0.8588], ["Al", 0.3119, 0.6758, 0.9324], ["O", 0.1169, 0.3317, 0.9149], ["O", 0.6005, 0.7097, 0.8147], ["O", 0.9675, 0.5716, 0.9271], ["Al", 0.1011, 0.4854, 0.9246], ["O", 0.5616, 0.5038, 0.683], ["O", 0.8338, 0.148, 0.0866], ["Al", 0.9362, 0.7099, 0.254], ["Al", 0.2305, 0.2789, 0.268], ["O", 0.3133, 0.6557, 0.1965], ["O", 0.4234, 0.4547, 0.4481], ["O", 0.2901, 0.366, 0.6458], ["Al", 0.0583, 0.2016, 0.8397], ["O", 0.0685, 0.9978, 0.1038], ["O", 0.5365, 0.5597, 0.254], ["O", 0.7027, 0.4396, 0.2254], ["O", 0.1367, 0.8575, 0.5302], ["O", 0.8495, 0.1045, 0.5748], ["Al", 0.4677, 0.6492, 0.7279]]}, "run_times": ["r²SCAN and HSE06 on the channel's crystal in our DFT code (8 atoms): 44 s on 16 vCPUs (Intel Xeon).", "melt and quench of the insulator on the channel with PET-MAD, 10 runs (257 atoms): 983 to 1,612 s each on 16 vCPUs (AMD EPYC).", "r²SCAN relaxation of the stack in our DFT code, 10 runs (257 atoms): 194 to 451 s each on 16 vCPUs (AMD EPYC, Intel Xeon).", "melt, quench and vibrations of the glass with PET-MAD, on its energy's gradient, 6 runs (125 atoms): 3,855 to 4,158 s each on 4 vCPUs (AMD EPYC).", "r²SCAN relaxation of the glass in our DFT code, 6 runs (125 atoms): 83 to 126 s each on 16 vCPUs (AMD EPYC).", "levels of the glass in our DFT code, once with HSE06 and twice with dielectric-dependent PBE0, 6 runs (125 atoms): 163 to 224 s each on 16 vCPUs (AMD EPYC)."]}